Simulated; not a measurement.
{"step": "C6H6* → CHCHCHCHCHCH*", "abbreviations": {"C6H6": "benzene, C6H6"}, "face": "Mo(110)", "about": "Part of a network of reactions for the thermal atomic layer deposition of Mo on itself. The slab was cut from the crystal at rev-vdW-DF2's lattice (a = 3.149 Å), and is 6.7 Å thick, with its lowest 50% of atoms held. In rev-vdW-DF2's tests of this slab with Cl, CO and an adatom, a finer k-mesh than the energies' moved an energy of adsorption by up to 0.03 eV (1.5%), a wider cell (where the site was the same) by 0.02 eV (0.8%), and more held layers by 0.02 eV (0.9%), where the percentages are of those energies' mean size. ", "method": "Plane-wave PAW DFT in our DFT code. rev-vdW-DF2 made the structures and vibrations, from starts that learned potentials proposed, and r²SCAN+rVV10, optB88-vdW and RPBE are single points on those structures. optB88-vdW is close kin to rev-vdW-DF2, so their agreement shows little, and RPBE has no dispersion, so it binds large fragments too weakly. A star marks what is adsorbed. Each fragment is alone in its cell on a clean face, where a film that grows is crowded and rough. Energies are electronic, with no zero-point energy unless they say so. The slab is Mo64, with its lowest 32 atoms held, in a cell of 1.12 nm² by 22.5 Å, with a dipole correction. Its k-mesh is 2×2 shifted for structures and 3×3 for energies, which are extrapolated from a Gaussian smearing of 0.2 eV. Each energy had a search for lower electronic states. rev-vdW-DF2's also tested for a magnet, and the other methods have spin only where it found one. Wavenumbers are with the slab held still, so by the reduced mass the stretch of a bond to one of its atoms is too low, by up to about half where that atom is much the lighter. Reactants and products are each at their lowest found, and apart, from runs that aren't among those timed here. Free molecules and solids were relaxed in rev-vdW-DF2 too, in cells and meshes of their own, and each method has one cutoff for them and the slab. Atoms count as bonded within 1.22 times the sum of their covalent radii plus 0.1 Å, and hollows of different stacking aren't told apart.", "search": "The learned potential PET-MAD began 18 scans and 40 guesses with the bonds half made, and refined the lowest, which it also tried at 24 other places. Another learned potential climbed from 32 copies of the lowest tops. DFT tried 2 of the lowest paths, and a lower one may exist. Moves between sites and conformers are taken to be faster than the step. One calculator jumped between all these structures, which is the likely cause of any warning on its trajectory's energy.", "known_errors": ["Against 15 barriers of small molecules on Ru, Rh, Ir and NiAl, derived from measurements (three are those of functionals that match molecular beams, one of them RPBE), the mean absolute error was 0.41 eV (46% of the mean size) in rev-vdW-DF2, 0.50 (55%) in r²SCAN+rVV10, 0.35 (39%) in optB88-vdW and 0.16 (18%) in RPBE. On average rev-vdW-DF2 put the 7 from the gas 0.56 eV (77%) too low, the 5 splittings on the surface 0.29 eV (31%) too low and the 3 recombinations 0.28 eV (22%) too high. In rev-vdW-DF2, 29 differences between them of over 0.2 eV (0.87 on average) were 58% off, and 86% had the right sign. So rev-vdW-DF2 missed our pass mark (0.2 eV and 25%, with differences under 50% off and 85% right in sign). RPBE met it. Trends between faces are barely tested. No measured case had a halogen, a precursor or a large ligand, or was on Mo or a silicide.", "A random 162 steps were searched again on PET-MAD alone, about three times as hard and from another seed. In rev-vdW-DF2 its top was over 0.1 eV lower (about 14% of a typical barrier) in 24, and that much higher in 11. Only 10 of the lower ones were converged saddles that lead to the products, and those were at most 0.5 eV lower.", "As a test of the program alone, VASP made r²SCAN+rVV10 single points on the same structures for 1099 steps of smaller fragments without spin. Its barriers differed from our DFT code's by a mean 0.004 eV (0.6% of their mean size), and by at most 0.03."], "outcome": "The top is a saddle that was converged on DFT's forces, with a negative curvature along its mode. DFT relaxations from its two sides gave the structures before and after it. Those could stop at 0.05 eV/Å, so either may be a shelf and no true minimum.", "top_above_the_reactants_eV": {"rev-vdW-DF2": 1.04, "r²SCAN+rVV10": 1.07, "optB88-vdW": 1.07, "RPBE": 1.11, "range": "0.07 eV, 7% of their mean size (0.03 eV without RPBE)"}, "top_above_the_free_molecule_eV": {"rev-vdW-DF2": -1.47, "r²SCAN+rVV10": -1.73, "optB88-vdW": -1.26, "RPBE": 0.17, "range": "1.90 eV, 164% of their mean size (0.47 eV without RPBE)", "signs": "differ, but only by RPBE's"}, "reaction_energy_eV": {"rev-vdW-DF2": -0.18, "r²SCAN+rVV10": -0.33, "optB88-vdW": -0.09, "RPBE": -0.07, "range": "0.26 eV, 155% of their mean size (0.24 eV without RPBE)", "signs": "agree"}, "rates": {"about": "By transition-state theory, at kT/h over the highest in free energy of the top and the two sides, with no tunnelling, diffusion or count of equivalent paths. Where two fragments meet, a constant is per site, and is to be multiplied by both coverages. The adsorbate's atoms vibrate harmonically on a rigid slab, with imaginary modes and those under 50 cm⁻¹ raised to that, which understates the entropy of what is loosely bound.", "°C": [200, 300, 400], "forward": {"rev-vdW-DF2_zero_point_change_to_the_top_eV": -0.09, "rev-vdW-DF2_prefactor_over_the_top_at_300_°C_per_s": "4.0e+12", "log10_rate_constant_per_s": {"rev-vdW-DF2": [2.4, 4.2, 5.5], "r²SCAN+rVV10": [2.1, 4.0, 5.3], "optB88-vdW": [2.1, 4.0, 5.3], "RPBE": [1.7, 3.7, 5.0], "range": [0.7, 0.5, 0.5], "range_without_RPBE": [0.3, 0.2, 0.2]}}, "backward": {"rev-vdW-DF2_zero_point_change_to_the_top_eV": 0.06, "rev-vdW-DF2_prefactor_over_the_top_at_300_°C_per_s": "9.1e+12", "log10_rate_constant_per_s": {"rev-vdW-DF2": [-0.7, 1.7, 3.4], "r²SCAN+rVV10": [-2.5, 0.2, 2.1], "optB88-vdW": [0.0, 2.3, 3.9], "RPBE": [-0.2, 2.1, 3.7], "range": [2.5, 2.1, 1.8], "range_without_RPBE": [2.5, 2.1, 1.8]}}, "from_the_gas": {"about": "Of an ideal gas that is trapped at every collision, and then either leaves or takes this step, on 15 sites a nm².", "collisions_per_site_and_s_at_10_Pa": [9100.0, 8300.0, 7700.0], "log10_chance_per_collision": {"rev-vdW-DF2": [0.0, 0.0, 0.0], "r²SCAN+rVV10": [0.0, 0.0, 0.0], "optB88-vdW": [0.0, 0.0, 0.0], "RPBE": [-4.7, -4.6, -4.4], "range": [4.7, 4.6, 4.4], "range_without_RPBE": [0.0, 0.0, 0.0]}}}, "in_rev-vdW-DF2": {"apart": {"C6H6*": "C to 2 Mo (×2); C to 1 Mo (×3); C to 3 Mo", "CHCHCHCHCHCH*": "C to 3 Mo (×2); H to 1 Mo; C to 1 Mo; C to 2 Mo (×3)"}, "along_the_path": {"before": {"eV_against_the_top_on_the_structures_mesh": -0.98, "parting_C7–C9_Å": 1.43, "bonded": "C to 2 Mo (×2); C to 1 Mo (×3); C to 3 Mo"}, "top": {"eV_against_the_top_on_the_structures_mesh": 0.0, "parting_C7–C9_Å": 1.97, "bonded": "C to 2 Mo (×2); C to 1 Mo (×2); C to 3 Mo (×2)"}, "after": {"eV_against_the_top_on_the_structures_mesh": -1.04, "parting_C7–C9_Å": 3.06, "bonded": "C to 2 Mo (×2); C to 1 Mo (×2); C to 3 Mo (×2); H to 1 Mo (×2)"}}, "at_the_top": {"bonds_to_the_slab_Å": {"C1–Mo(s)": [2.33, 2.53], "C3–Mo(s)": [2.33, 2.53], "C5–Mo(s)": [2.26], "C7–Mo(s)": [2.15, 2.55, 2.66], "C9–Mo(s)": [2.15, 2.54, 2.66], "C11–Mo(s)": [2.26]}, "own_bonds_Å": {"C1–C3": 1.52, "C3–C5": 1.46, "C5–C7": 1.43, "C1–C11": 1.46, "C9–C11": 1.43}, "bader_charge_e": -1.4, "bader_charges_e": {"C1": -0.24, "C3": -0.24, "C5": -0.17, "C7": -0.38, "C9": -0.38, "C11": -0.17}, "work_function_eV": {"clean": 4.84, "with_it": 4.1}, "d_band_centre_of_the_bonded_atoms_when_clean_eV": -0.21, "largest_move_of_a_slab_atom_Å": 0.22, "wavenumbers_cm-1": "422i 119 136 169 284 339 397 413 451 460 507 563 718 719 735 759 834 866 874 941 964 1007 1080 1110 1155 1174 1256 1312 1330 1340 2832 2834 3008 3019 3034 3036", "structure_Å": "C1 0.00 0.00 2.07; H2 0.16 0.94 2.61; C3 1.24 -0.88 2.07; H4 2.07 -0.41 2.61; C5 1.11 -2.30 2.33; H6 1.70 -2.74 3.14; C7 0.00 -3.02 1.78; H8 -0.25 -3.97 2.32; C9 -1.61 -1.89 1.78; H10 -2.42 -2.43 2.32; C11 -1.30 -0.59 2.33; H12 -1.92 -0.18 3.14; Mo(s) -1.71 0.12 0.22; Mo(s) 1.00 0.11 -0.02; Mo(s) 1.92 -2.45 0.22; Mo(s) 0.12 -5.03 0.04; Mo(s) -0.85 -2.52 -0.13; Mo(s) -3.54 -2.44 0.04"}}, "notes": ["No barrier was sought between the gas and its adsorbed state."], "run_times": ["a search for a fragment's poses with the learned potential PET-MAD (76 atoms): 337 s on 16 vCPUs (AMD EPYC).", "a search for a step's saddles with the learned potential PET-MAD (76 atoms): 544 s on 16 vCPUs (AMD EPYC).", "rev-vdW-DF2 search for a saddle and its ends in our DFT code, with the learned potential PET-MAD choosing the steps (76 atoms): 1,041 s on 16 vCPUs (AMD EPYC).", "rev-vdW-DF2 relaxation of a slab in our DFT code (64 atoms): 29 s on 16 vCPUs (AMD EPYC).", "rev-vdW-DF2 single point on a slab in our DFT code, with a search for lower electronic states, 3 runs (64 to 76 atoms): 19 to 351 s each on 16 vCPUs (AMD EPYC).", "r²SCAN+rVV10 single point on a slab in our DFT code, with a search for lower electronic states, 2 runs (64 to 76 atoms): 123 to 164 s each on 16 vCPUs (AMD EPYC).", "optB88-vdW single point on a slab in our DFT code, with a search for lower electronic states, 2 runs (64 to 76 atoms): 37 to 59 s each on 16 vCPUs (AMD EPYC).", "RPBE single point on a slab in our DFT code, with a search for lower electronic states, 2 runs (64 to 76 atoms): 32 to 47 s each on 16 vCPUs (AMD EPYC).", "searches for saddles and their ends with a learned potential, and not DFT (76 atoms): 20 s on one shared H100.", "rev-vdW-DF2 force constants of an adsorbate by finite differences in our DFT code, 2 runs (76 atoms): 617 to 676 s each on 16 vCPUs (AMD EPYC)."]}